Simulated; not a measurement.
{"property": "XPS core-level shifts at a defect", "host": "monoclinic HfO₂", "formula": "HfO2", "space_group": "P2_1/c", "defect": "S on a site of O next to an interstitial H", "symbol": "S_O–H_i(+3)", "charge": 3, "series": ["Core-level shifts of S in monoclinic HfO₂", "Core-level shifts of the host's atoms around a guest on a site of O next to an interstitial H in monoclinic HfO₂"], "method": "Every value is calculated by DFT, and not measured, in the plane-wave PAW program VASP 6.6.1. The cell has 144 sites, on a lattice from r²SCAN in our DFT code, with one mean-value k-point, a cutoff of 410 eV and the PAW files H, Hf_sv_GW, O and S_GW. The start is the lowest state of this charge in an earlier search of many sites, shapes and spins, in r²SCAN and HSE06. Its relaxation is in the meta-GGA r²SCAN, as a closed shell. That state's bonds, charges and core levels are used to choose at most three atoms, within 5.5 Å of the defect. On that structure, r²SCAN, the screened hybrid HSE06 and the GGA PBEsol give each one's binding energy as the difference of two total energies (ΔSCF), without and with a whole core hole. Its electron leaves the cell, the valence electrons relax, and the atoms and the other core electrons are held. The hole has no spin, and there is no spin–orbit coupling. Such an energy holds a constant of the PAW file, so only its shift is given, from a reference in the same supercell. Our own code aligns each cell with the perfect one by its far atoms' core levels, and takes out the potential of a charged defect's images, as Kumagai and Oba's point charges (Phys. Rev. B 89, 195205) in the crystal's calculated static permittivity. Bader charges are from critic2, with the smooth valence density summed in the whole density's basins, so they can differ from all-electron ones. The warm-ups start from neutral atoms' density, which in a charged cell draws a harmless warning from VASP's mixer (BRMIX).", "definitions": "A positive shift is to a higher binding energy. It's that between two peaks of one sample, with one Fermi level, in the limit of few defects. A defect that moves the Fermi level also moves all the peaks together, which isn't counted. A charged defect's own potential is counted, with no screening by free carriers or by a nearby defect of the other sign. The initial-state part is from the Kohn–Sham core level in the ground state, and the screening part is the rest, which is negative where the electrons screen the hole better than at the reference. The final state is the one that an SCF with a closed shell reached, and there are no satellites, widths or intensities. Few atoms lie beside a dilute defect, so a shift doesn't show that its peak could be seen. A small v is a vacancy.", "lab_check": "This method missed its lab check, whose mark was a mean miss of 25%. On 36 shifts of a host's atom with one or two known bonds changed, r²SCAN's mean miss was 0.63 eV, or 56% of the measured shifts' mean size (59% in HSE06 and 52% in PBEsol). Of the 34 that were measured at 0.3 eV or more, it gave 33 the right sign and 1 almost no shift, but it gave the smaller shift of Si–H in silicon the wrong sign. All are lines of O, C, Si, Ge or As, so no metal's line was checked, and none was measured at a lone defect in a bulk crystal. They are of the same bond at a surface, at an interface or in a film, where its strain, screening and charge differ. Our shift was too large in 13 of the 14 where our defect was charged (mostly O–H), and too small in 15 of the 22 where it was neutral. On 6 shifts between two forms of a guest, mostly in heavily doped or implanted samples, r²SCAN's mean miss was 2.55 eV (89%), with every sign right. Most of that miss is from two shifts in SiO₂ between forms of opposite charge, which it made about 2.5 times too large.", "known_error": "In our tests in r²SCAN, a cell about twice as large moved 35 shifts at 16 charged defects by a mean 0.02 eV (1.5% of their mean size) and at most 0.08, and 12 shifts at 6 neutral ones by a mean 0.04 eV (6%) and at most 0.15, at a deep defect in silicon. A cutoff of 600 eV with harder PAW files for the light elements moved 20 shifts by a mean 0.01 eV (0.7%). Like atoms' core levels in the perfect cells differ by up to 0.04 eV, and mostly by under 0.01, so a shift of under 0.1 eV means little. Searching 61 defects again, with three times the random moves, found a lower state at 7 of their 183 stable charges (4%).", "notes": ["H has no core level.", "In our tests on a few gas molecules, the frozen core of this PAW file for S made S 2p shifts about 6% larger than all-electron ΔSCF's in PySCF.", "In our tests on a few gas molecules, this PAW file for Hf, with its frozen core, made Hf 4f shifts from the HfO₂ molecule's line about 0.3 eV (19%) larger than all-electron ΔSCF's in PySCF."], "lines": [{"line": "S 2p", "atom": "S1", "which": "the defect's own S", "neighbours_in_r²SCAN": "1 O at 1.70 Å and 4 Hf at 2.50 to 3.23 Å", "Bader_charge_in_r²SCAN_e": -0.1, "against": "the line of S_O(0) in the same crystal", "shift_eV": {"r²SCAN": 3.51, "HSE06": 3.63, "PBEsol": 3.31}, "agreement_between_methods": "The three methods agree on the sign. They span 0.32 eV, or 9% of their mean size.", "parts_in_r²SCAN_eV": {"initial_state": 3.39, "screening": 0.12}, "alignment_and_images_included_in_r²SCAN_eV": 0.57, "reference_sites_in_r²SCAN": [{"neighbours": "5 Hf at 2.37 to 3.18 Å and 8 O at 2.68 to 3.00 Å", "Bader_charge_e": -1.11}]}, {"line": "Hf 4f", "atom": "Hf8", "which": "the Hf whose bonds the defect changes most, or one of several such, which is on or near a site of its own, 2.3 Å from the nearest part of the defect", "neighbours_in_r²SCAN": "6 O at 2.02 to 2.30 Å and 1 S at 2.50 Å", "Bader_charge_in_r²SCAN_e": 2.56, "against": "the line of Hf in the perfect crystal", "shift_eV": {"r²SCAN": 0.63, "HSE06": 0.67, "PBEsol": 0.59}, "agreement_between_methods": "The three methods agree on the sign. They span 0.08 eV, or 13% of their mean size.", "parts_in_r²SCAN_eV": {"initial_state": 0.76, "screening": -0.13}, "alignment_and_images_included_in_r²SCAN_eV": 0.61, "reference_sites_in_r²SCAN": [{"neighbours": "7 O at 2.04 to 2.25 Å", "Bader_charge_e": 2.65}]}, {"line": "O 1s", "atom": "O3", "which": "an O that is bonded to H, and is on or near a site of its own, 1.0 Å from the nearest part of the defect", "neighbours_in_r²SCAN": "1 H at 0.98 Å, 3 Hf at 2.23 to 2.29 Å, 1 O at 2.55 Å and 1 S at 2.61 Å", "Bader_charge_in_r²SCAN_e": -1.34, "against": "the line of O on the same kind of site in the perfect crystal", "shift_eV": {"r²SCAN": 2.5, "HSE06": 2.56, "PBEsol": 2.35}, "shift_from_the_mean_line_of_all_its_sites_eV": {"r²SCAN": 2.26, "HSE06": 2.3, "PBEsol": 2.11}, "agreement_between_methods": "The three methods agree on the sign. They span 0.21 eV, or 9% of their mean size.", "parts_in_r²SCAN_eV": {"initial_state": 1.96, "screening": 0.54}, "alignment_and_images_included_in_r²SCAN_eV": 0.64, "reference_sites_in_r²SCAN": [{"share": 0.5, "neighbours": "4 Hf at 2.14 to 2.25 Å", "Bader_charge_e": -1.35, "shift_from_the_mean_eV": 0.24}, {"is_this_atom's": true, "share": 0.5, "neighbours": "3 Hf at 2.04 to 2.14 Å", "Bader_charge_e": -1.29, "shift_from_the_mean_eV": -0.24}]}], "structure_in_r²SCAN": {"shape": "One S lies between the sites, with 1 O at 1.70 Å and 3 Hf at 2.50 to 2.69 Å. One H lies between the sites, with 1 O at 0.98 Å. A 3-fold site of O is empty, 1.25 Å from the S and 3.81 Å from the H. Those two atoms are 3.54 Å apart. The empty site of O is of kind 2 of 2, which has 3 Hf at 2.04 to 2.14 Å in the perfect crystal.", "largest_force_eV_per_Å": 0.03, "triplet_above_the_closed_shell_at_this_structure_and_k_point_eV": 3.19, "nearest_and_most_shifted_atoms": {"columns": "atom, x, y and z (Å from the defect's middle), Bader charge (e), and initial-state shift (eV; Hf 4f, O 1s and S 2p) from its own site in the perfect crystal, or for one of the defect's own atoms from its reference", "rows": ["S1 -0.465 0.929 0.666 -0.10 +3.39", "H2 0.755 -2.289 -0.174 +0.64 –", "O3 0.451 -1.493 0.308 -1.34 +1.96", "O4 -0.543 2.041 1.948 -1.19 +2.97", "O5 -0.283 -3.802 -0.491 -1.30 +0.61", "O6 2.093 -3.442 1.202 -1.35 +0.51", "Hf7 -1.075 0.653 -2.492 +2.62 +0.76", "Hf8 -1.609 3.100 0.201 +2.56 +0.76", "Hf9 1.777 0.287 -0.240 +2.56 +0.71", "O10 2.489 -3.340 -1.404 -1.36 +0.45", "Hf11 -1.595 -2.367 0.227 +2.65 +0.77", "O12 -2.437 1.871 -1.399 -1.36 +0.86", "O13 0.696 -0.256 -1.974 -1.30 +0.83", "Hf14 1.018 -1.922 2.436 +2.66 +0.67", "Hf15 -1.978 0.606 2.866 +2.65 +0.77", "O16 0.126 2.209 -3.023 -1.30 +0.59", "O17 2.593 -0.763 1.411 -1.34 +0.78", "O18 3.113 -0.889 -1.242 -1.33 +0.80", "O19 -2.546 4.430 1.430 -1.33 +0.85"]}, "references": {"S_O(0)": "One S lies 0.70 Å from a 3-fold site of O, with 4 Hf at 2.37 to 3.05 Å and 8 O at 2.68 to 3.00 Å. The site of O that holds S is of kind 2 of 2, which has 3 Hf at 2.04 to 2.14 Å in the perfect crystal."}, "primitive_cell_Å": ["5.1136 0.0000 -0.0068", "0.0000 5.1816 0.0000", "-0.8647 0.0000 5.2237"], "supercell_matrix": [[-1, 2, -1], [1, 2, 1], [2, -1, -1]], "nearest_image_Å": 12.4}, "run_times": ["r²SCAN relaxation in VASP, with core levels and a triplet's single point, 2 runs (144 to 145 atoms): 564 to 774 s each on 16 vCPUs (AMD EPYC, Intel Xeon).", "r²SCAN relaxation of the perfect cell in VASP, with core levels and Bader charges (144 atoms): 341 s on 16 vCPUs (AMD EPYC).", "r²SCAN single point in VASP, and its Bader charges in critic2, 3 runs (144 to 145 atoms): 226 to 348 s each on 16 vCPUs (AMD EPYC, Intel Xeon).", "r²SCAN single points without a core hole and with each, in VASP, from a semilocal warm-up, 4 runs (144 to 145 atoms): 305 to 891 s each on 16 vCPUs (AMD EPYC, Intel Xeon).", "HSE06 single point without a core hole, in VASP, from a semilocal warm-up, 3 runs (144 to 145 atoms): 1,096 to 1,598 s each on 16 vCPUs (AMD EPYC, Intel Xeon).", "HSE06 single point with a core hole, in VASP, from a semilocal warm-up, 7 runs (144 to 145 atoms): 1,254 to 1,802 s each on 16 vCPUs (AMD EPYC, Intel Xeon).", "PBEsol single points without a core hole and with each, in VASP, from a semilocal warm-up, 4 runs (144 to 145 atoms): 185 to 666 s each on 16 vCPUs (AMD EPYC, Intel Xeon).", "PBEsol single point without a core hole, in VASP, from a semilocal warm-up (144 atoms): 222 s on 16 vCPUs (AMD EPYC)."]}